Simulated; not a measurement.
{"formula": "Nb5NiRu6", "space_group": "Immm", "property": "optical response and colour of a metal", "method": {"name": "r²SCAN", "program": "dft", "known_error": "In our tests on 21 metals, its reflectance near 633 nm missed the measured one by 4 percentage points in the median, but by 19 to 28 in copper, TiN and AuAl₂, and in an earlier test by 38 in VN."}, "notes": ["The spectrum is that of independent particles, without local fields or spin–orbit coupling. The free electrons' damping isn't calculated, but taken as 0.1 eV. The transitions between bands are smeared by 0.1 eV, and their lifetimes, which would smooth peaks and dips, are left out.", "A reflectance is a flat surface's at normal incidence, and the colour is that of its mirror reflection in daylight. They and ε are means over polarisations. The film is free-standing and has that mean ε, and the sunlight is AM1.5G. The sphere is far smaller than the wavelength, and a value for a range is a mean over photon energy.", "The lowest plasmon is taken as the first energy at which ε₁ rises through zero with an ε₂ under 2, or under 5 if that zero is sharp. The strongest peak of energy loss can lie far higher. Over 8 eV ε₁ often grazes zero, so the plasmon can be many eV wide, and another zero could have counted. Its energy hasn't been tested against measurement."], "structure": {"cell": {"a": 4.287, "b": 6.681, "c": 12.786}, "sites": [["Nb", "2a", 0, 0, 0], ["Nb", "4i", 0, 0, 0.3581], ["Nb", "4j", 0.5, 0, 0.1786], ["Ni", "2d", 0.5, 0, 0.5], ["Ru", "4h", 0, 0.2732, 0.5], ["Ru", "8l", 0, 0.2367, 0.1674]], "relaxed_in": "r²SCAN", "starting_structure": "a calculated one from the Alexandria database"}, "values": {"unscreened_plasma_energy_of_free_electrons_eV": 2.69, "least_unscreened_plasma_energy_over_polarisations_eV": 2.38, "polarisation_of_plasmon_and_onset": "along b", "lowest_plasmon_eV": 11.16, "interband_onset_eV": null, "reflectance_percent": {"450 nm": 62, "550 nm": 60, "633 nm": 60, "650 nm": 61}, "permittivity_at_633_nm": {"ε1": 12, "ε2": 38}, "interband_ε2": {"0.5 eV": 67, "0.75 eV": 45, "1 eV": 41, "1.25 eV": 35, "1.5 eV": 37, "2 eV": 37, "3 eV": 33, "5 eV": 15}, "colour_CIELAB": {"L*": 82, "a*": 0, "b*": -2, "C*": 2}, "sunlight_absorbed_by_an_opaque_piece_percent": 39, "daylight_through_a_10_nm_film_percent": 10, "width_of_hyperbolic_range_eV": 0.0, "absorption_of_a_small_sphere_in_water_um2_per_um3": {"400 to 700 nm": 6.6, "700 to 1350 nm": 2.6}, "mean_interband_ε2_from_800_to_2500_nm": 43}, "ground_state": {"method": "r²SCAN", "program": "dft", "energy_above_hull_meV_per_atom": 59, "magnetic_order": "none"}, "notes_on_the_results": {"notes": ["The free electrons' plasma energy is 2.69 eV (2.8 along a, 2.9 along b and 2.4 along c). The plasmon is given for light polarised along b, where the crystal conducts best. That polarisation's ε₁ first rises through zero at 0.56 eV, but with an ε₂ of 60 that is too damped to count as a plasmon. The lowest zero that is sharp, or has little loss, is the plasmon at 11.16 eV.", "For light polarised along b, the ε₂ of the transitions between bands is already over 1 at 0.3 eV, the lowest energy that is looked at, so no onset is given. A clear window, in which it stays under 1 just above the plasmon, is looked for only where the plasmon lies under 5 eV.", "At 633 nm, depending on the polarisation, it reflects 60% along a, 59% along b and 61% along c, a contrast of 2 points.", "The absorption of a small sphere of it in water has no strong, clear peak between 0.5 and 5 eV, but rises to 31 μm² per μm³ by 5 eV. The sphere's plasmon needs ε₁ near −3.5 and a small ε₂.", "From 2.78 eV to 3.16 eV, ε₁ is negative for one polarisation and positive for another, and that is the widest of several such stretches. But to count as hyperbolic it has to be larger in size than ε₂ in both, and no such range is 0.05 eV wide. Within that stretch it comes nearest at 2.88 eV, where ε is 1.7 + 34i along a, 2.4 + 35i along b and −2.4 + 35i along c."]}, "run_times": {"this_property": ["r²SCAN single point with independent-particle optics (12 atoms, 320 k-points, 160-point k-mesh for the optics, 207 bands, k·p interpolation between the k-points): 3.4 min on 4 vCPUs (AMD EPYC)."]}}